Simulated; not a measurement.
{"formula": "BaO", "space_group": "Fm-3m", "property": "the band gap as a Kohn–Sham gap plus an explicit derivative discontinuity", "method": {"name": "the GLLB-SC potential, starting from the crystal as relaxed in r²SCAN", "program": "GPAW 26.7.0", "run_in": "GLLB-SC", "in_general": "Kuisma and colleagues' potential (2010) models exact exchange, and jumps when an electron is added. It runs self-consistently on the ground state's structure, in any antiferromagnetic order, without spin–orbit coupling. Against measured gaps (Tran and Blaha's list, 2017), at measured cells, ours err by 0.35 eV without bias for 29 common s–p semiconductors. They average 0.8 eV too high for 19 wide-gap insulators, and 0.9 too low for four copper(I) compounds. GPAW gives the levels and the discontinuity, and our own scripts find the band edges. Any check in JDFTx uses pseudopotentials from an atomic solver of our own, since it can't read GPAW's files."}, "values": {"band_gap_in_GLLB-SC_in_eV": 4.62, "excess_of_the_least_direct_gap_over_the_band_gap_in_GLLB-SC_in_eV": 0}, "structure": {"cell": {"a": 5.544}, "sites": [["Ba", "4a", 0, 0, 0], ["O", "4b", 0.5, 0.5, 0.5]], "relaxed_in": "r²SCAN", "starting_structure": "a measured one from the Crystallography Open Database"}, "notes_on_the_results": {"notes": ["Band gap in GLLB-SC, by GPAW, on the structure that r²SCAN gave: 4.62 eV, direct, at X.", "The Kohn–Sham levels lie 3.32 eV apart, and the derivative discontinuity raises the empty ones by 1.30 eV.", "Band gap in r²SCAN itself, by our DFT code in the ground state: 2.38 eV, direct, at X."]}, "run_times": {"this_calculation": ["GPAW, GLLB-SC ground state and band-edge search (2 atoms, 6×6×6 k-mesh): 19 s on 16 vCPUs (AMD EPYC)."]}}